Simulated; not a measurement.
{"series": "Ions by the loss of H from MHI2, in the gas", "what_changes": "the central atom, M", "about": "These values are gathered from the members' own records, and the series may have further members that aren't given here. A pair of members is compared in the methods that have both. The methods disagree on it if two put it in opposite orders, each by more than any stated margin, and it's otherwise too close to tell if one is within that margin. Signs are counted likewise. A percentage is null where the mean size is within the margin. Agreement between methods doesn't show that they're right.", "quantities": [{"quantity": "the threshold at 0 K of dissociative attachment, with the electron on what is lost, in eV", "methods_and_checks": ["A threshold is the least energy that an electron has to bring for the parts at rest, with no barrier or resonance calculated, and a negative one means that the step gives out energy. Single points in PySCF, in a triple-zeta basis with diffuse functions (quadruple zeta for CCSD(T)), on ωB97X-D3(BJ) structures, with a shared spin–orbit shift and, unless the value is vertical, zero-point energy. A member may never have been made. Each ion has the lowest form that any start reached. Other isomers weren't searched for, and may lie lower. Thresholds of attachment aren't checked against measurements."], "members": [{"member": "e⁻ + BHI2 → BI2 + H⁻", "ωB97M-V": 3.62, "PBE0-D3(BJ)": 3.55, "r²SCAN-D4": 3.39, "B2GP-PLYP-D3(BJ)": 3.72, "CCSD(T)": 3.56}, {"member": "e⁻ + AlHI2 → AlI2 + H⁻", "ωB97M-V": 2.67, "PBE0-D3(BJ)": 2.59, "r²SCAN-D4": 2.53, "B2GP-PLYP-D3(BJ)": 2.76, "CCSD(T)": 2.69}, {"member": "e⁻ + GaHI2 → GaI2 + H⁻", "ωB97M-V": 2.27, "PBE0-D3(BJ)": 2.31, "r²SCAN-D4": 2.25, "B2GP-PLYP-D3(BJ)": 2.43, "CCSD(T)": 2.36}, {"member": "e⁻ + InHI2 → InI2 + H⁻", "ωB97M-V": 1.96, "PBE0-D3(BJ)": 1.96, "r²SCAN-D4": 1.88, "B2GP-PLYP-D3(BJ)": 2.03, "CCSD(T)": 1.97}, {"member": "e⁻ + CHI2 → CI2 + H⁻", "ωB97M-V": 3.17, "PBE0-D3(BJ)": 3.36, "r²SCAN-D4": 3.21, "B2GP-PLYP-D3(BJ)": 3.34, "CCSD(T)": 3.08}, {"member": "e⁻ + SiHI2 → SiI2 + H⁻", "ωB97M-V": 1.24, "PBE0-D3(BJ)": 1.57, "r²SCAN-D4": 1.6, "B2GP-PLYP-D3(BJ)": 1.58, "CCSD(T)": 1.38}, {"member": "e⁻ + GeHI2 → GeI2 + H⁻", "ωB97M-V": 0.71, "PBE0-D3(BJ)": 0.9, "r²SCAN-D4": 0.91, "B2GP-PLYP-D3(BJ)": 0.91, "CCSD(T)": 0.78}, {"member": "e⁻ + SnHI2 → SnI2 + H⁻", "ωB97M-V": 0.49, "PBE0-D3(BJ)": 0.61, "r²SCAN-D4": 0.61, "B2GP-PLYP-D3(BJ)": 0.55, "CCSD(T)": 0.47}], "agreement": {"margin": 0.05, "all methods": {"on_each_member's_sign": {"agree": 8, "disagree": 0}, "on_each_pair's_order": {"agree": 28, "disagree": 0}}, "PBE0-D3(BJ) against ωB97M-V": {"on_each_member's_sign": {"agree": 8, "disagree": 0}, "on_each_pair's_order": {"agree": 28, "disagree": 0}, "mean_difference": 0.09, "mean_absolute_difference_as_percent_of_the_mean_size": 6.3, "mean_absolute_difference_in_changes_between_members_as_percent_of_their_mean_size": 12.4}, "r²SCAN-D4 against ωB97M-V": {"on_each_member's_sign": {"agree": 8, "disagree": 0}, "on_each_pair's_order": {"agree": 28, "disagree": 0}, "mean_difference": 0.0312, "mean_absolute_difference_as_percent_of_the_mean_size": 7.4, "mean_absolute_difference_in_changes_between_members_as_percent_of_their_mean_size": 16.7}, "B2GP-PLYP-D3(BJ) against ωB97M-V": {"on_each_member's_sign": {"agree": 8, "disagree": 0}, "on_each_pair's_order": {"agree": 28, "disagree": 0}, "mean_difference": 0.149, "mean_absolute_difference_as_percent_of_the_mean_size": 7.4, "mean_absolute_difference_in_changes_between_members_as_percent_of_their_mean_size": 7.5}, "CCSD(T) against ωB97M-V": {"on_each_member's_sign": {"agree": 8, "disagree": 0}, "on_each_pair's_order": {"agree": 28, "disagree": 0}, "mean_difference": 0.02, "mean_absolute_difference_as_percent_of_the_mean_size": 3.1, "mean_absolute_difference_in_changes_between_members_as_percent_of_their_mean_size": 6.8}}}, {"quantity": "the threshold at 0 K of dissociative ionisation, in eV", "methods_and_checks": ["A threshold is the least energy that an electron has to bring for the parts at rest, with no barrier or resonance calculated, and a negative one means that the step gives out energy. Single points in PySCF, in a triple-zeta basis with diffuse functions (quadruple zeta for CCSD(T)), on ωB97X-D3(BJ) structures, with a shared spin–orbit shift and, unless the value is vertical, zero-point energy. A member may never have been made. Each ion has the lowest form that any start reached. Other isomers weren't searched for, and may lie lower. The check that follows covers only the members that are marked as within it. On 16 measured thresholds of dissociative ionisation (of halomethanes, three hydrides and three carbonyls), ωB97M-V is off by a mean of 0.25 eV (2.1%), which passes the limit of 3% that was set beforehand, as do its trends."], "members": [{"member": "e⁻ + BHI2 → BI2⁺ + H + 2 e⁻", "ωB97M-V": 11.12, "PBE0-D3(BJ)": 11.02, "r²SCAN-D4": 10.98, "B2GP-PLYP-D3(BJ)": 10.94, "CCSD(T)": 11.08}, {"member": "e⁻ + AlHI2 → AlI2⁺ + H + 2 e⁻", "ωB97M-V": 10.58, "PBE0-D3(BJ)": 10.45, "r²SCAN-D4": 10.51, "B2GP-PLYP-D3(BJ)": 10.39, "CCSD(T)": 10.56}, {"member": "e⁻ + GaHI2 → GaI2⁺ + H + 2 e⁻", "ωB97M-V": 10.45, "PBE0-D3(BJ)": 10.33, "r²SCAN-D4": 10.43, "B2GP-PLYP-D3(BJ)": 10.26, "CCSD(T)": 10.42}, {"member": "e⁻ + InHI2 → InI2⁺ + H + 2 e⁻", "ωB97M-V": 10.12, "PBE0-D3(BJ)": 9.95, "r²SCAN-D4": 10.05, "B2GP-PLYP-D3(BJ)": 9.87, "CCSD(T)": 10.06}, {"member": "e⁻ + CHI2 → CI2⁺ + H + 2 e⁻", "ωB97M-V": 12.11, "PBE0-D3(BJ)": 11.95, "r²SCAN-D4": 11.86, "B2GP-PLYP-D3(BJ)": 11.86, "CCSD(T)": 11.95}, {"member": "e⁻ + SiHI2 → SiI2⁺ + H + 2 e⁻", "ωB97M-V": 10.76, "PBE0-D3(BJ)": 10.73, "r²SCAN-D4": 10.74, "B2GP-PLYP-D3(BJ)": 10.67, "CCSD(T)": 10.78}, {"member": "e⁻ + GeHI2 → GeI2⁺ (rearranged) + H + 2 e⁻", "note": "GeI2⁺ has 1 new I–I contact at a bonding distance (3.13 Å). So this value isn't comparable with an intact ion's.", "ωB97M-V": 10.38, "PBE0-D3(BJ)": 10.3, "r²SCAN-D4": 10.42, "B2GP-PLYP-D3(BJ)": 10.26, "CCSD(T)": 10.43}, {"member": "e⁻ + SnHI2 → SnI2⁺ (rearranged) + H + 2 e⁻", "note": "SnI2⁺ has 1 new I–I contact at a bonding distance (3.15 Å). So this value isn't comparable with an intact ion's.", "ωB97M-V": 9.99, "PBE0-D3(BJ)": 9.82, "r²SCAN-D4": 9.94, "B2GP-PLYP-D3(BJ)": 9.71, "CCSD(T)": 9.95}], "agreement": {"margin": 0.05, "all methods": {"on_each_member's_sign": {"agree": 8, "disagree": 0}, "on_each_pair's_order": {"agree": 27, "disagree": 0, "too_close_to_tell": 1}}, "PBE0-D3(BJ) against ωB97M-V": {"on_each_member's_sign": {"agree": 8, "disagree": 0}, "on_each_pair's_order": {"agree": 27, "disagree": 0, "too_close_to_tell": 1}, "mean_difference": -0.12, "mean_absolute_difference_as_percent_of_the_mean_size": 1.1, "mean_absolute_difference_in_changes_between_members_as_percent_of_their_mean_size": 7.7}, "r²SCAN-D4 against ωB97M-V": {"on_each_member's_sign": {"agree": 8, "disagree": 0}, "on_each_pair's_order": {"agree": 27, "disagree": 0, "too_close_to_tell": 1}, "mean_difference": -0.0725, "mean_absolute_difference_as_percent_of_the_mean_size": 0.8, "mean_absolute_difference_in_changes_between_members_as_percent_of_their_mean_size": 13.3}, "B2GP-PLYP-D3(BJ) against ωB97M-V": {"on_each_member's_sign": {"agree": 8, "disagree": 0}, "on_each_pair's_order": {"agree": 27, "disagree": 0, "too_close_to_tell": 1}, "mean_difference": -0.194, "mean_absolute_difference_as_percent_of_the_mean_size": 1.8, "mean_absolute_difference_in_changes_between_members_as_percent_of_their_mean_size": 10.4}, "CCSD(T) against ωB97M-V": {"on_each_member's_sign": {"agree": 8, "disagree": 0}, "on_each_pair's_order": {"agree": 27, "disagree": 0, "too_close_to_tell": 1}, "mean_difference": -0.035, "mean_absolute_difference_as_percent_of_the_mean_size": 0.5, "mean_absolute_difference_in_changes_between_members_as_percent_of_their_mean_size": 9.2}}}, {"quantity": "the threshold at 0 K of dissociative attachment, with the electron on what remains, in eV", "methods_and_checks": ["A threshold is the least energy that an electron has to bring for the parts at rest, with no barrier or resonance calculated, and a negative one means that the step gives out energy. Single points in PySCF, in a triple-zeta basis with diffuse functions (quadruple zeta for CCSD(T)), on ωB97X-D3(BJ) structures, with a shared spin–orbit shift and, unless the value is vertical, zero-point energy. A member may never have been made. Each ion has the lowest form that any start reached. Other isomers weren't searched for, and may lie lower. Thresholds of attachment aren't checked against measurements."], "members": [{"member": "e⁻ + BHI2 → BI2⁻ + H", "ωB97M-V": 2.42, "PBE0-D3(BJ)": 2.41, "r²SCAN-D4": 2.4, "B2GP-PLYP-D3(BJ)": 2.48, "CCSD(T)": 2.32}, {"member": "e⁻ + AlHI2 → AlI2⁻ + H", "ωB97M-V": 0.67, "PBE0-D3(BJ)": 0.64, "r²SCAN-D4": 0.8, "B2GP-PLYP-D3(BJ)": 0.73, "CCSD(T)": 0.76}, {"member": "e⁻ + GaHI2 → GaI2⁻ + H", "ωB97M-V": -0.18, "PBE0-D3(BJ)": -0.18, "r²SCAN-D4": -0.1, "B2GP-PLYP-D3(BJ)": -0.14, "CCSD(T)": -0.11}, {"member": "e⁻ + InHI2 → InI2⁻ + H", "ωB97M-V": -0.56, "PBE0-D3(BJ)": -0.65, "r²SCAN-D4": -0.61, "B2GP-PLYP-D3(BJ)": -0.73, "CCSD(T)": -0.62}, {"member": "e⁻ + CHI2 → CI2⁻ + H", "ωB97M-V": 1.72, "PBE0-D3(BJ)": 1.63, "r²SCAN-D4": 1.54, "B2GP-PLYP-D3(BJ)": 1.65, "CCSD(T)": 1.61}, {"member": "e⁻ + SiHI2 → SiI2⁻ + H", "ωB97M-V": 0.29, "PBE0-D3(BJ)": 0.29, "r²SCAN-D4": 0.37, "B2GP-PLYP-D3(BJ)": 0.34, "CCSD(T)": 0.32}, {"member": "e⁻ + GeHI2 → GeI2⁻ + H", "ωB97M-V": -0.43, "PBE0-D3(BJ)": -0.42, "r²SCAN-D4": -0.35, "B2GP-PLYP-D3(BJ)": -0.41, "CCSD(T)": -0.39}, {"member": "e⁻ + SnHI2 → SnI2⁻ + H", "ωB97M-V": -0.69, "PBE0-D3(BJ)": -0.72, "r²SCAN-D4": -0.66, "B2GP-PLYP-D3(BJ)": -0.78, "CCSD(T)": -0.72}], "agreement": {"margin": 0.05, "all methods": {"on_each_member's_sign": {"agree": 8, "disagree": 0}, "on_each_pair's_order": {"agree": 27, "disagree": 0, "too_close_to_tell": 1}}, "PBE0-D3(BJ) against ωB97M-V": {"on_each_member's_sign": {"agree": 8, "disagree": 0}, "on_each_pair's_order": {"agree": 28, "disagree": 0}, "mean_difference": -0.03, "mean_absolute_difference_as_percent_of_the_mean_size": 3.7, "mean_absolute_difference_in_changes_between_members_as_percent_of_their_mean_size": 3.4}, "r²SCAN-D4 against ωB97M-V": {"on_each_member's_sign": {"agree": 8, "disagree": 0}, "on_each_pair's_order": {"agree": 27, "disagree": 0, "too_close_to_tell": 1}, "mean_difference": 0.0188, "mean_absolute_difference_as_percent_of_the_mean_size": 9.3, "mean_absolute_difference_in_changes_between_members_as_percent_of_their_mean_size": 8.6}, "B2GP-PLYP-D3(BJ) against ωB97M-V": {"on_each_member's_sign": {"agree": 8, "disagree": 0}, "on_each_pair's_order": {"agree": 27, "disagree": 0, "too_close_to_tell": 1}, "mean_difference": -0.0125, "mean_absolute_difference_as_percent_of_the_mean_size": 8.0, "mean_absolute_difference_in_changes_between_members_as_percent_of_their_mean_size": 7.4}, "CCSD(T) against ωB97M-V": {"on_each_member's_sign": {"agree": 8, "disagree": 0}, "on_each_pair's_order": {"agree": 28, "disagree": 0}, "mean_difference": -0.00875, "mean_absolute_difference_as_percent_of_the_mean_size": 7.6, "mean_absolute_difference_in_changes_between_members_as_percent_of_their_mean_size": 7.1}}}]}